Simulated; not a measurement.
{"formula": "K2NaYF6", "space_group": "Fm-3m", "property": "spin–orbit splittings at the band edges", "method": {"name": "r²SCAN with spin–orbit coupling", "program": "dft", "known_error": "In our tests on 11 semiconductors with no atom heavier than tellurium, r²SCAN's split-off energies were typically 5% under the measured ones (in Carrier and Wei, arXiv:cond-mat/0403409), while its gaps are usually too narrow, and its spin splittings have had only one test against measurement (Sakano et al., arXiv:1205.3005)."}, "notes": ["The bands, and so the gap, were made self-consistent with spin–orbit coupling, with no atom moved.", "The crystal has an inversion, which with time reversal keeps every level twofold, so no band's spins are split.", "The remaining notes are on the crystal's structure and ground state.", "The gap of a halide in r²SCAN is typically 25 to 35% too narrow, by our tests."], "values": {"r²SCAN_gap_without_the_coupling_eV": 7.34, "r²SCAN_gap_with_the_coupling_eV": 7.33, "valence_top_at": "Γ", "conduction_bottom_at": "Γ", "valence_spin_splitting_meV": 0, "valence_spin_splitting_coefficient_α_eV_Å": 0, "conduction_spin_splitting_meV": 0, "conduction_spin_splitting_coefficient_α_eV_Å": 0}, "structure": {"cell": {"a": 8.727}, "sites": [["K", "8c", 0.25, 0.25, 0.25], ["Na", "4a", 0, 0, 0], ["Y", "4b", 0.5, 0.5, 0.5], ["F", "24e", 0.2536, 0, 0]], "relaxed_in": "r²SCAN", "starting_structure": "a calculated one from the Materials Project"}, "ground_state": {"method": "r²SCAN", "program": "dft", "energy_above_hull_meV_per_atom": 50, "magnetic_order": "none"}, "notes_on_the_results": {"notes": ["Without the coupling, the valence edge at Γ is a threefold level. With it, the second pair of levels there lies under 1 meV lower than the first, and the third 31 meV lower. The closest fit to one threefold level has a split-off energy of 31 meV. That doesn't count as a value, since without the coupling another level lies only 164 meV beyond it, and may be among those pairs.", "Without the coupling, the conduction edge isn't a threefold level that lies clear of the other bands, so it gets no split-off energy."]}, "run_times": {"this_property": ["r²SCAN+SOC single point with band energies (10 atoms, 4×4×4 k-mesh, with a search for the band edges over many further k-points): 6 s on 16 vCPUs (AMD EPYC)."]}}